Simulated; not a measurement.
{"formula": "YTiSbO6", "space_group": "P312", "property": "electric field gradients and quadrupole couplings", "method": {"name": "r²SCAN", "program": "dft", "known_error": "In our tests on 74 crystals, 83 quadrupole couplings of various elements lay typically 10% from the measured ones, and within 25% four times in five, though small ones can be far off."}, "notes": ["The gradients are for atoms at rest. Vzz is the tensor's principal value of largest size. A coupling is the size of eQVzz/h, for the isotope's tabulated quadrupole moment Q (Stone, IAEA, INDC(NDS)-0833, 2021).", "Spin–orbit coupling is left out, which can move the gradients at and beside Sb. In our tests it moved some heavy elements' by next to nothing, and Bi's in Bi₂Se₃ by over half.", "The remaining notes are on the crystal's structure and ground state.", "In a wide-gap oxide of Ti, V, Nb, Ta, Mo or W, the gap in r²SCAN is typically 0 to 15% below the measured edge of absorption, by our tests."], "values": {"sites": {"Y": {"Vzz_1e21_V_per_m2": -1.67, "asymmetry": 0.0}, "Ti": {"Vzz_1e21_V_per_m2": 1.72, "asymmetry": 0.0, "isotope": "49Ti", "quadrupole_coupling_size_MHz": 10.3, "highest_NQR_line_MHz": 2.21}, "Sb": {"Vzz_1e21_V_per_m2": 2.62, "asymmetry": 0.0, "Vzz_axis": "along c", "isotope": "121Sb", "quadrupole_coupling_size_MHz": 34.4, "highest_NQR_line_MHz": 10.3}, "O": {"Vzz_1e21_V_per_m2": 6.35, "asymmetry": 0.55, "isotope": "17O", "quadrupole_coupling_size_MHz": 3.93, "highest_NQR_line_MHz": 1.12}}}, "structure": {"cell": {"a": 5.17, "c": 4.86}, "sites": [["Y", "1a", 0, 0, 0], ["Ti", "1d", "1/3", "2/3", 0.5], ["Sb", "1f", "2/3", "1/3", 0.5], ["O", "6l", 0.002, 0.3625, 0.2784]], "relaxed_in": "r²SCAN", "starting_structure": "a calculated one, made by putting other elements into a structure from the Materials Project or the Crystallography Open Database and relaxing it with the learned potential PET-OMat"}, "ground_state": {"method": "r²SCAN", "program": "dft", "energy_above_hull_meV_per_atom": 20, "magnetic_order": "none"}, "notes_on_the_results": {"notes": ["By Löwdin's projections, Sb's p orbital along the axis of Vzz holds 0.58 electrons, and the two across it 0.59 each on average. These counts move charge from anions to cations, so they compare only between sites with like neighbours, and to about 0.03 electron. In our tests an imbalance of under 0.2 electron followed the gradient poorly."]}, "run_times": {"this_property": ["r²SCAN single point with electric field gradients (9 atoms, 392 k-points): 13 s on 4 vCPUs (AMD EPYC).", "r²SCAN single point (9 atoms, 392 k-points): 14 s on 4 vCPUs (AMD EPYC).", "Together these used 1.8 vCPU-minutes."]}}